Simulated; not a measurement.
{"formula": "Sr2CrAmO6", "space_group": "P2_1/c", "property": "relaxed structure and formation energy", "method": {"name": "r²SCAN+U (U = 1 eV on Cr)", "program": "dft", "known_error": "On oxides and halides with a U in our tests, it missed measured formation enthalpies by 0.03 eV per atom and volumes by 1% on average."}, "notes": ["DFT took every step of the relaxation. No distortion of lower symmetry was looked for, except any that an order of spins or orbitals brings, so the crystal may be unstable against one.", "The values with spin–orbit coupling rest on a further run, with no atom moved and the spins started along c. All the others leave it out. With Pa to Cm we haven't tested the coupling's effect on the formation energy against measurement, and it can differ much between functionals and between programs.", "The hull is built from a list of measured and predicted phases of these elements, in the same method. Most of those were relaxed by a learned potential and then loosely by DFT, which in a few left the potential's cell as it was.", "The energies of the metals with a U, and of O₂, F₂ and Cl₂, each have a shift that is fitted to measured formation enthalpies.", "The density takes Am's mass number as 243.", "A label such as O1 counts that element's sites, in the structure's order.", "Through its 9 O, Sr shares faces with 1 Cr and 1 Am, edges with 6 Sr, 3 Cr and 3 Am, and corners with 6 Sr. Through its 6 O, Cr shares faces with 2 Sr, edges with 6 Sr, and corners with 6 Am. Through its 6 O, Am shares faces with 2 Sr, edges with 6 Sr, and corners with 6 Cr.", "Nearly all the compounds of Am from which the hull is built are copies of like elements' compounds, so a missing competing phase is likelier than usual.", "A partly filled 5f shell has several states in r²SCAN, and a calculation can end in one that is up to 0.1 eV per atom above the lowest, with another gap and another ranking of the magnetic orders. In our tests against measurement, r²SCAN bound trivalent americium too weakly, by about 0.8 eV for each Am atom, and tetravalent by 0.4. So it can make americium divalent where it really isn't.", "The moments on americium are the spins alone, without the orbital moment. In trivalent americium, the usual kind, the orbital moment cancels the spin, so americium may really have no moment.", "Americium has no stable isotope, so this crystal is radioactive.", "r²SCAN+U can choose the wrong magnetic order, or give one to a crystal that really has none."], "caution": "Some of these results are doubtful; see the notes after them.", "values": {"formation_energy_eV_per_atom": -2.898, "energy_above_hull_meV_per_atom": 22, "band_gap_eV": 0.72, "gap_is_direct": false, "least_direct_gap_eV": 0.8, "density_g_per_cm3": 7.1, "volume_Å3_per_atom": 13.25, "magnetic_order": "ferromagnetic", "kind_of_order_is_decided_in_this_method": true, "net_moment_μB_per_formula_unit": 7.0, "formation_energy_with_spin_orbit_eV_per_atom": -2.956, "band_gap_with_spin_orbit_eV": 0.69, "dimensions_of_bonding": 3, "is_polar": false, "nearest_neighbours_Å": {"Cr–O": 1.99, "Am–O": 2.13, "Sr–O": 2.51}, "neighbours": {"Sr": "9 O at 2.51 to 3.14 Å [1 more O at 3.24 Å]", "Cr": "6 O at 1.99 Å [CrO₆ octahedron]", "Am": "6 O (4 at 2.13 and 2 at 2.14 Å) [AmO₆ octahedron]", "O1": "1 Cr at 1.99 Å, 1 Am at 2.14 Å and 3 Sr (1 at 2.53, 1 at 2.77 and 1 at 2.84 Å)", "O2": "1 Cr at 1.99 Å, 1 Am at 2.13 Å and 3 Sr (1 at 2.53, 1 at 2.75 and 1 at 2.88 Å)", "O3": "1 Cr at 1.99 Å, 1 Am at 2.13 Å and 3 Sr (1 at 2.51, 1 at 2.66 and 1 at 3.14 Å)"}, "shortest_distances_of_other_pairs_Å": {"Sr–Cr": 3.36, "Sr–Am": 3.38, "Sr–Sr": 4.0}, "lowest_mixture_of_other_formulas": [{"formula": "Sr2AmO4", "space_group": "Pbam", "share_of_atoms": 0.35, "formation_energy_eV_per_atom": -3.168, "structure_is_by_analogy": true}, {"formula": "Sr3Cr2O8", "space_group": "C2", "share_of_atoms": 0.325, "formation_energy_eV_per_atom": -2.668, "structure_is_from": "the Materials Project"}, {"formula": "SrCr2O4", "space_group": "Pmmn", "share_of_atoms": 0.175, "formation_energy_eV_per_atom": -2.66, "structure_is_from": "the Materials Project"}, {"formula": "AmO2", "space_group": "Fm-3m", "share_of_atoms": 0.15, "formation_energy_eV_per_atom": -3.191}], "energy_above_that_mixture_meV_per_atom": 22}, "structure": {"cell": {"a": 5.726, "b": 5.728, "c": 9.884, "beta": 125.16}, "sites": [["Sr", "4e", 0.2425, 0.0288, 0.7486], ["Cr", "2a", 0, 0, 0], ["Am", "2d", 0.5, 0, 0.5], ["O", "4e", 0.1705, 0.2253, 0.4632], ["O", "4e", 0.2365, 0.7088, 0.463], ["O", "4e", 0.3108, 0.0135, 0.2408]], "relaxed_in": "r²SCAN+U (U = 1 eV on Cr)", "before_relaxation": {"source": "a guess, made by putting other elements into another crystal's structure, with its cell estimated from like compounds, by learned potentials and a fit to DFT's volumes", "space_group": "P2_1/c", "cell": {"a": 5.792, "b": 5.789, "c": 9.959, "beta": 125.29}, "sites": [["Sr", "4e", 0.2425, 0.0236, 0.7492], ["Cr", "2a", 0, 0, 0], ["Am", "2d", 0.5, 0, 0.5], ["O", "4e", 0.1634, 0.2415, 0.4639], ["O", "4e", 0.228, 0.7105, 0.4633], ["O", "4e", 0.2965, 0.0126, 0.2285]]}}, "notes_on_the_results": {"notes": ["The formation energy is relative to fcc Sr (ferromagnetic in r²SCAN, unlike the real metal; the moments lower that metal by about 8 meV per Sr atom), Cr's fitted energy, distorted double hcp Am (antiferromagnetic in r²SCAN, unlike the real metal) and O₂'s fitted energy.", "Another structure of this formula, one built by analogy with a form of Sr₂EuCrO₆, in space group C2/m, lies 4 meV per atom above the crystal, which counts as a tie, and has nearly the same volume.", "The relaxed crystal is itself among the listed phases, one built by analogy with a form of Sr₂CeCrO₆.", "Occupations of the d shells' natural orbitals, out of 1 for each spin, with U = 1 eV on Cr: Cr, majority 0.97, 0.94 × 2, 0.32 × 2 and minority 0.25 × 2, 0.10 × 3.", "The band gap is indirect, from the zone-boundary point k = (0.5, 0, 0) to a point near k = (0.29, 0.27, −0.31). Both edges of the gap belong to the majority spin. The least direct gap within one spin lies at a point near k = (0.06, 0, −0.45). r²SCAN puts the filled 5f levels of americium too high and the empty ones too low, so the real gap may be much wider than r²SCAN's, as it was by 1.5 to 2 eV in our tests of three dioxides. Here k is in the reciprocal axes of the conventional cell."]}, "run_times": {"relaxation_and_ground_state": ["r²SCAN+U single point, 8 runs (20 atoms, spin-polarised): from 35 s (48 k-points, light settings) to 2.3 min (36 k-points) on 4 vCPUs, summing to 14 min.", "r²SCAN+U single point, 25 runs (spin-polarised): from 18 s (20 atoms, 54 k-points, light settings) to 7.6 min (40 atoms, 84 k-points) on 16 vCPUs (Intel Xeon), summing to 36 min.", "r²SCAN+U search for the lowest filling of the orbitals (20 atoms, 8 k-points, spin-polarised, light settings): 4.8 min on 4 vCPUs (Intel Xeon).", "r²SCAN+U relaxation, 5 runs (spin-polarised): from 2.1 min (20 atoms, 72 k-points, 6 steps) to 18 min (40 atoms, 36 k-points, 10 steps) on 16 vCPUs (Intel Xeon), summing to 47 min.", "r²SCAN+U single point with band energies, 4 runs (20 atoms, spin-polarised): from 71 s (48 k-points, bands at 20 k-points) to 2.2 min (150 k-points, bands at 30 k-points) on 16 vCPUs (Intel Xeon), summing to 7.2 min.", "r²SCAN+U+SOC single point with band energies (20 atoms, 48 k-points, bands at 20 k-points): 6.2 min on 16 vCPUs (Intel Xeon).", "Together these used 27 vCPU-hours."]}}